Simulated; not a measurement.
{"formula": "SrRh2As2", "space_group": "I4/mmm", "property": "vacancy", "of": {"defect": "As vacancy", "charge": 0}, "method": {"name": "r²SCAN supercell, relaxed in a fixed cell", "program": "dft", "known_error": "In 25 pure metals the vacancy's energy was 0.3 eV from the measured one on average and up to 1.1 eV off; no alloy or metallic compound was checked, and of magnetic compounds only two oxides, whose O vacancies were 0.3 and 0.9 eV too high."}, "notes": ["It is in a supercell of 60 atoms that repeats every 11.4 Å.", "In the compound the chemical potential of As is at most its element's, and wherever it is lower, the vacancy costs less by as much.", "The remaining notes are on the crystal's structure and ground state.", "A real form can lie above another if it is made at high pressure or temperature. DFT can also misrank two forms, as r²SCAN puts rutile above anatase, and hcp Co above bcc."], "caution": "Some of these results are doubtful; see the notes after them.", "values": {"formation_energy_with_its_atom_put_in_its_element_eV": 1.84, "the_same_with_no_atom_moved_eV": 2.12, "element_as": "black As (space group Cmce, not its usual form)", "change_of_net_moment_muB": 0.0}, "structure": {"cell": {"a": 4.044, "c": 12.202}, "sites": [["Sr", "2a", 0, 0, 0], ["Rh", "4d", 0, 0.5, 0.25], ["As", "4e", 0, 0, 0.3629]], "relaxed_in": "r²SCAN", "starting_structure": "a calculated one from the Materials Project"}, "ground_state": {"method": "r²SCAN", "program": "dft", "energy_above_hull_meV_per_atom": 8, "magnetic_order": "none"}, "notes_on_the_results": {"notes": ["The energy with no atom moved is rough, since it adds the gain by relaxing as found on the relaxation's coarser k-points.", "Relaxing moves the nearest atoms: 4 Rh by under 0.01 Å.", "The final run's finer k-points raised the vacancy's energy by 0.15 eV, which is included. A learned potential (PET-OMat) gave DFT its first guess, and found no other low minimum by pushing the atoms around this vacancy.", "The remaining notes are on the crystal's structure and ground state.", "The crystal lies 8 meV per atom above another structure of this formula, one from our own calculations in space group P2_1/c."]}, "run_times": {"this_property": ["The learned potential PET-OMat, relaxations of a supercell with a vacancy (59 atoms, 1 defect position): 36 s on 16 vCPUs (Intel Xeon).", "r²SCAN relaxation in a fixed cell, 2 runs (16 k-points): 42 s (60 atoms, 4 steps) and 43 s (59 atoms, 5 steps) on 16 vCPUs (AMD EPYC).", "r²SCAN single point, 5 runs: from 27 s (59 atoms, 16 k-points) to 2.3 min (59 atoms, 5×5×5 k-mesh) on 16 vCPUs (AMD EPYC), summing to 6.8 min.", "r²SCAN single point, 2 runs (5 atoms): 6 s (192 k-points) and 17 s (1,500 k-points) on 4 vCPUs (AMD EPYC).", "Together these used 2.4 vCPU-hours.", "Its runs, timed or not, include those on the perfect crystal, but not any shared ones behind its element's energy."]}}